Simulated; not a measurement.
{"formula": "BaCuNiF7", "space_group": "C2", "property": "effective masses", "method": {"name": "r²SCAN+U without spin–orbit coupling or phonons, as the bare bands' conductivity masses, averaged over each edge's carriers at 300 K", "program": "The DFT code and BoltzTraP2 26.3.1"}, "notes": ["A carrier's mass is the harmonic mean over directions.", "The distance to the next band is the least at one k-point, among the states within 0.1 eV of the edge.", "The moments are held in their order, which a real crystal may have lost at 300 K. Another order, even of nearly the same energy, can halve or double a heavy mass.", "Values are capped at 50 mₑ. A heavier mass is only rough, and the interpolation's noise can make it far too light.", "These masses can depend strongly on the U, and with the same U two codes differed by a quarter in one of our tests. Real carriers in such a crystal may hop as small polarons, which are left out.", "The remaining notes are on the crystal's structure and ground state.", "r²SCAN+U can choose the wrong magnetic order, or give one to a crystal that really has none."], "caution": "Some of these results are doubtful; see the notes after them.", "values": {"electron_mass_mₑ": 13, "electron_masses_by_direction_mₑ": {"along b": 7.8, "along c": 9.7, "normal to the bc plane": "over 50"}, "electron_density_of_states_mass_mₑ": 10, "effective_density_of_conduction_states_at_300_K_per_cm3": 8.1e+20, "distance_to_the_next_conduction_band_of_its_spin_eV": 0.0, "hole_mass_mₑ": 21, "hole_masses_by_direction_mₑ": {"at 3° from the normal to the bc plane": 10, "along b": 26, "at 3° from c": "over 50"}, "hole_density_of_states_mass_mₑ": 14, "effective_density_of_valence_states_at_300_K_per_cm3": 1.3e+21, "distance_to_the_next_valence_band_of_its_spin_eV": 0.0}, "structure": {"cell": {"a": 10.702, "b": 9.785, "c": 5.472, "beta": 117.38}, "sites": [["Ba", "2a", 0, 0, 0], ["Ba", "2b", 0, 0.3637, 0.5], ["Cu", "4c", 0.1863, 0.5707, 0.1291], ["Ni", "4c", 0.1894, 0.7933, 0.6322], ["F", "2a", 0, 0.4929, 0], ["F", "2b", 0, 0.8766, 0.5], ["F", "4c", 0.1243, 0.2244, 0.2594], ["F", "4c", 0.1261, 0.6337, 0.7671], ["F", "4c", 0.1312, 0.7286, 0.2496], ["F", "4c", 0.1352, 0.1375, 0.7649], ["F", "4c", 0.2443, 0.4722, 0.469], ["F", "4c", 0.2429, 0.4056, 0.0137]], "relaxed_in": "r²SCAN+U (U = 2.4 eV on Ni)", "starting_structure": "a guess, made by putting other elements into another crystal's structure, and relaxing or resizing it with learned potentials"}, "ground_state": {"method": "r²SCAN+U", "program": "dft", "energy_above_hull_meV_per_atom": 0, "magnetic_order": "antiferromagnetic"}, "notes_on_the_results": {"notes": ["Electrons: 7.78 mₑ along b, 9.66 along c and over 910 normal to the bc plane, with a harmonic mean of 12.9. Their density-of-states mass, with all bands and valleys, is 10.1 mₑ. At the edge's own wavevector, the next band of its spin lies 0.11 eV higher. Among the states within 0.1 eV of the edge, that vertical distance falls to zero.", "Holes: 10.2 mₑ at 3° from the normal to the bc plane, 26.0 along b and 120 at 3° from c, with a harmonic mean of 20.7. Their density-of-states mass, with all bands and valleys, is 13.9 mₑ. At the edge's own wavevector, the next band of its spin lies 0.08 eV lower. Among the states within 0.1 eV of the edge, that vertical distance falls to zero.", "HSE06 puts a band edge in another valley, so the masses may differ from these.", "The gap of these bands, 0.87 eV, is well under HSE06's, 1.93, but HSE06 can overstate the gaps of such compounds, so either may be the nearer.", "The magnetic cell is twice as large as the crystal's primitive cell. That folds the bands, so the next band can be the same one, brought from another wavevector.", "The remaining notes are on the crystal's structure and ground state.", "The crystal has moments on Cu, which has no U, and in our tests on such compounds the gap in r²SCAN+U was typically a third of HSE06's."], "on_the_method": {"known_error": "We have no test on magnets or on bands as narrow as its electrons' and holes', whose masses depend strongly on the functional and the U, and whose real carriers often hop as small polarons."}}, "run_times": {"this_property": ["r²SCAN+U single point with band energies, 7 runs (40 atoms, 84 k-points, spin-polarised): from 51 s (bands at 1 k-point) to 6.5 min (bands at 232 k-points) on 16 vCPUs (AMD EPYC), summing to 28 min.", "BoltzTraP2, band interpolation and Boltzmann transport (40 atoms, 20 bands, 230 irreducible k-points): 6 s on 4 vCPUs (AMD EPYC).", "Together these used 7.4 vCPU-hours."]}}